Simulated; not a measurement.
{"material": "amorphous Si₅₇Sr₃₅Al₈ oxynitride with 36% N", "nominal_atomic_percent": {"Al": 3.38, "N": 20.77, "O": 36.93, "Si": 24.11, "Sr": 14.8}, "how_its_cells_were_made": "The learned potential PET-MAD-S 1.6 cooled 6 melts of about 101 atoms (starting temperature 3800 to 4300 K) at 83 to 94 K/ps, with its pressure corrected to DFT's, to 45% of their starting temperature, and then to 300 K in a few ps. VASP, in r²SCAN+rVV10 without spin, then relaxed each glass's atoms and volume at 0 K. Springs kept the hot anions from pairing. So fast a quench leaves more disorder than a real glass has, and the composition may really crystallise or unmix.", "cell": "Number 2 of 6. One cell's values scatter about the glass's.", "atoms_in_the_cell": {"Al": 4, "N": 22, "O": 38, "Si": 25, "Sr": 15}, "structure": {"method": "A learned potential's quench, last relaxed in r²SCAN+rVV10 by our DFT code.", "cubic_cell_side_angstrom": 11.335, "positions_angstrom": {"Al": [[10.36, 9.97, 8.82], [4.69, 4.6, 9.09], [5.05, 2.77, 2.31], [8.78, 8.34, 7.6]], "N": [[0.71, 10.17, 8.3], [4.07, 2.87, 0.81], [6.83, 1.33, 5.09], [9.7, 6.39, 3.91], [6.82, 3.29, 2.22], [5.68, 2.95, 9.82], [1.88, 3.41, 10.45], [0.86, 7.24, 5.14], [9.01, 5.51, 1.46], [10.99, 7.58, 0.23], [5.9, 0.73, 0.3], [10.03, 3.59, 3.69], [5.79, 0.2, 8.66], [0.05, 5.17, 1.82], [5.06, 6.12, 8.13], [5.04, 0.95, 2.92], [10.96, 5.18, 6.02], [7.07, 8.08, 7.16], [3.51, 1.14, 10.16], [8.91, 3.01, 6.32], [6.79, 4.3, 5.11], [9.6, 8.33, 9.22]], "O": [[5.15, 10.31, 4.88], [1.33, 0.01, 0.24], [0.6, 6.86, 8.96], [5.06, 8.98, 8.72], [4.73, 4.26, 3.36], [3.64, 10.81, 1.23], [10.49, 2.35, 9.42], [8.55, 10.44, 1.45], [6.78, 5.9, 2.93], [6.64, 6.27, 0.36], [1.69, 1.52, 8.2], [8.01, 9.7, 3.99], [3.41, 9.99, 10.12], [10.15, 5.58, 10.35], [1.26, 0.21, 6.0], [4.41, 8.13, 6.44], [3.97, 1.27, 5.25], [2.89, 8.99, 4.43], [0.64, 9.34, 3.29], [7.86, 7.98, 2.01], [7.97, 1.57, 9.29], [9.73, 11.16, 10.03], [3.98, 5.17, 10.63], [1.66, 4.88, 4.0], [9.69, 7.79, 6.18], [2.63, 4.97, 1.43], [2.34, 5.17, 6.51], [5.11, 7.66, 4.02], [2.06, 7.09, 2.71], [6.46, 2.65, 7.35], [9.25, 1.92, 0.35], [9.23, 10.19, 7.37], [10.3, 0.81, 3.87], [1.12, 2.09, 3.03], [0.08, 2.67, 5.5], [3.29, 10.71, 7.64], [6.07, 9.88, 1.96], [3.48, 3.38, 8.34]], "Si": [[9.38, 1.45, 10.15], [10.69, 7.24, 9.92], [2.85, 11.17, 11.13], [10.07, 3.77, 5.46], [5.33, 0.75, 4.59], [3.1, 4.07, 0.11], [10.5, 6.71, 5.31], [7.6, 6.44, 1.6], [11.12, 2.19, 3.89], [1.71, 11.22, 7.53], [7.25, 2.84, 5.89], [4.42, 10.55, 8.84], [1.25, 5.57, 5.46], [5.21, 11.26, 1.59], [5.56, 7.68, 7.76], [1.55, 5.51, 2.48], [9.96, 5.11, 2.88], [1.57, 8.17, 3.87], [7.64, 9.54, 2.43], [10.45, 6.05, 0.62], [6.44, 4.33, 3.47], [2.63, 2.35, 9.32], [6.39, 1.82, 8.74], [4.46, 8.81, 4.93], [4.89, 1.91, 10.97]], "Sr": [[7.52, 7.3, 4.77], [10.41, 10.04, 5.04], [8.14, 1.33, 2.71], [0.31, 4.51, 8.69], [7.32, 10.28, 10.51], [2.44, 0.09, 3.6], [6.95, 10.61, 6.59], [7.61, 3.89, 11.25], [4.59, 6.56, 1.68], [2.5, 2.68, 6.11], [4.64, 5.54, 5.7], [10.9, 9.85, 1.05], [2.43, 8.16, 8.3], [10.33, 1.25, 7.26], [0.37, 2.3, 0.67]]}}, "density": {"method": "The volume that VASP's r²SCAN+rVV10 gave after the learned potential's quench.", "known_error": "It was 4% from the measured density (root mean square) in 45 oxide glasses and dense films.", "g_per_cm3": 3.47}, "thermal_conductivity": {"method": "Calculated by the harmonic theory of Allen and Feldman, in r²SCAN+rVV10 without spin, by our plane-wave PAW DFT code. That relaxed the cell's atoms again at its volume, to 0.003 eV/Å, and found its force constants by perturbation theory, at 500 eV and Γ. They were interpolated to 4×4×4 wavevectors, with the long-ranged forces of the Born charges. A mode's diffusivity sums its couplings to the others by the heat flux, and we gave that sum's delta function a Gaussian's standard deviation of 1.3 meV, which is four spacings of the lower half of the modes. The modes have Bose–Einstein statistics, and the structure is frozen at every temperature. Anharmonicity, the long free paths of sound waves, any electrons' heat and a film's interfaces are left out.", "known_error": "It usually reads low, and it failed its check on films. For about 55 bulk oxide glasses at room temperature, it gave a median 0.8 of the measured value, and 0.65 to 1.1 for eight in ten. About a quarter of those were measured as diffusivities, which we multiplied by our own heat capacities. For 19 oxide and nitride films the median was 0.8 too, but that range was 0.5 to 1.6, and it predicted the changes between one laboratory's films no better than assuming none. In–Zn and In–Ga–Zn oxides read 0.45 to 0.75, and no oxide of Hf or Zr could be checked. Other temperatures are nearly unchecked, and the cold values can be much lower still, as Si₃N₄'s was at 100 K.", "at_300_k_w_per_m_k": 0.728, "along_x_y_and_z_at_300_k_w_per_m_k": [0.726, 0.757, 0.699], "by_temperature_w_per_m_k": {"100 K": 0.365, "150 K": 0.504, "200 K": 0.602, "250 K": 0.674, "300 K": 0.728, "400 K": 0.799, "500 K": 0.843, "600 K": 0.871}}, "dielectric_response": {"method": "Perturbation theory in r²SCAN+rVV10 by our DFT code, on a shifted 2×2×2 mesh, with the ions' part from the harmonic modes at Γ. One soft mode can dominate that part in a cell.", "known_error": "These weren't themselves checked against measurements. In 356 oxide cells both constants were a median 2% above those of a method in VASP, whose static constant erred by about 25% against measured oxides. That one was 1.6 to 1.8 times too high for five of nine films with much La or Zr, and only 0.4 to 0.6 of the four highest measured constants, those of Nb₂O₅, SrTa₂O₆, LaLuO₃ and a bismuth borate.", "electronic_dielectric_constant": 3.12, "static_dielectric_constant": 9.09, "mean_born_charges_e": {"Al": 2.53, "N": -2.24, "O": -1.92, "Si": 3.01, "Sr": 2.47}}, "run_times": ["r²SCAN+rVV10 relaxation, perturbation theory with a field and Allen–Feldman sums in our DFT code (104 atoms): 496 s on 16 vCPUs (AMD EPYC)."]}